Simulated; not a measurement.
{"formula": "C26H30N4S4", "space_group": "P-1", "property": "relaxed structure and formation energy", "method": {"name": "r²SCAN+rVV10", "program": "dft", "known_error": "On molecular and organic crystals with hydrogen in our tests, none with a Hubbard U, it put 14 formation energies 0.1 eV per atom below their measured enthalpies, and made volumes 5% too small, on average. Its competing phases and elements may have used any of our builds. Put on one zero, their energies agreed within 0.13 meV per atom in nine of ten, but about one magnetic run in fifty ended in another state."}, "notes": ["The hull is built from a list of measured and predicted phases of these elements, in the same method. Most of those were relaxed by a learned potential and then loosely by DFT, which in a few left the potential's cell as it was.", "The formation energy leaves out zero-point energy, which matters with so much hydrogen.", "The cohesive energy is relative to free atoms, and not to free molecules.", "An organic compound can lie far above the hull and still keep, since its bonds change only over high barriers.", "The groups are judged by their atoms' distances, and leave out bonds to metals.", "A label such as C1 counts that element's sites, in the structure's order.", "The formation energy is relative to graphite, H₂ molecules, N₂ molecules and orthorhombic S₈.", "Our list of phases has no other structure of this formula, so none was compared.", "In a crystal of molecules, the gap in r²SCAN+rVV10 was typically 35 to 45% narrower than by G₀W₀ in our tests."], "values": {"formation_energy_eV_per_atom": -0.06, "energy_above_hull_meV_per_atom": 143, "cohesive_energy_eV_per_atom": 4.78, "band_gap_eV": 2.06, "gap_is_direct": true, "least_direct_gap_eV": 2.06, "density_g_per_cm3": 1.45, "volume_Å3_per_atom": 9.43, "magnetic_order": "none", "covalent_groups_of_non_metals_per_formula_unit": {"C26H30N4S4": 1}, "dimensions_of_bonding": 0, "is_polar": false, "nearest_neighbours_Å": {"C–H": 1.08, "C–N": 1.3, "C–C": 1.37, "C–S": 1.71}, "neighbours": {"C1": "2 C at 1.40 and 1.42 Å (123° apart) and 1 S at 1.73 Å", "C2": "3 C (1 at 1.40, 1 at 1.41 and 1 at 1.45 Å)", "C3": "1 N at 1.37 Å and 2 C at 1.41 and 1.42 Å", "C4": "3 H at 1.09 Å and 1 C at 1.52 Å", "C5 and C7": "1 N at 1.30 to 1.32 Å, 1 C at 1.45 to 1.48 Å (N–C–C 122 to 126°) and 1 S at 1.75 to 1.76 Å", "C6": "1 H at 1.08 Å, 1 N at 1.36 Å and 1 C at 1.37 Å (N–C–C 115°)", "C8, C10, C11, C12 and C13": "2 H at 1.10 Å (105 to 107° apart) and 2 C at 1.48 to 1.52 Å (C–C–C 109 to 116°)", "C9": "1 H at 1.08 Å, 1 C at 1.37 Å and 1 S at 1.71 Å (C–C–S 110°)", "H1, H2, H3, H4, H5, H6, H7, H8, H9, H10, H11, H12, H13, H14 and H15": "1 C at 1.08 to 1.10 Å", "N1 and N2": "2 C at 1.30 to 1.37 Å (111 to 112° apart)", "S1 and S2": "2 C at 1.71 to 1.76 Å (89° apart)"}, "lowest_mixture_of_other_formulas": [{"formula": "C", "share_of_atoms": 0.352}, {"formula": "CH4", "space_group": "I-43m", "share_of_atoms": 0.273, "formation_energy_eV_per_atom": -0.258, "structure_is_from": "the Materials Project"}, {"formula": "(NH4)2S", "space_group": "Fm-3m", "share_of_atoms": 0.258, "formation_energy_eV_per_atom": -0.377, "structure_is_from": "OQMD"}, {"formula": "(NH4)2S5", "space_group": "P2_1/c", "share_of_atoms": 0.117, "formation_energy_eV_per_atom": -0.3, "structure_is_from": "the Materials Project"}], "energy_above_that_mixture_meV_per_atom": 143}, "structure": {"cell": {"a": 8.527, "b": 8.644, "c": 9.836, "alpha": 105.12, "beta": 93.24, "gamma": 118.1}, "sites": [["C", "2i", 0.0435, 0.3982, 0.0651], ["C", "2i", 0.0718, 0.5419, 0.8752], ["C", "2i", 0.1138, 0.4381, 0.9437], ["C", "2i", 0.1307, 0.0241, 0.3829], ["C", "2i", 0.1418, 0.5864, 0.7517], ["C", "2i", 0.1847, 0.7135, 0.5788], ["C", "2i", 0.2429, 0.2794, 0.9802], ["C", "2i", 0.2437, 0.0169, 0.2704], ["C", "2i", 0.2783, 0.622, 0.5433], ["C", "2i", 0.3429, 0.9119, 0.2828], ["C", "2i", 0.3535, 0.1874, 0.9635], ["C", "2i", 0.4433, 0.1901, 0.8342], ["C", "2i", 0.4504, 0.9101, 0.1649], ["H", "2i", 0.0233, 0.8849, 0.3744], ["H", "2i", 0.065, 0.1032, 0.3701], ["H", "2i", 0.1559, 0.9526, 0.1626], ["H", "2i", 0.1677, 0.7978, 0.5217], ["H", "2i", 0.2146, 0.0901, 0.492], ["H", "2i", 0.2447, 0.7692, 0.2757], ["H", "2i", 0.2664, 0.0431, 0.9591], ["H", "2i", 0.3477, 0.6169, 0.4551], ["H", "2i", 0.3446, 0.1583, 0.2766], ["H", "2i", 0.3393, 0.1226, 0.7347], ["H", "2i", 0.3562, 0.8467, 0.0602], ["H", "2i", 0.4346, 0.9771, 0.3889], ["H", "2i", 0.458, 0.2525, 0.0627], ["H", "2i", 0.4551, 0.9464, 0.8283], ["H", "2i", 0.467, 0.6665, 0.1618], ["N", "2i", 0.1087, 0.693, 0.6951], ["N", "2i", 0.225, 0.3693, 0.8992], ["S", "2i", 0.1239, 0.2699, 0.1208], ["S", "2i", 0.2724, 0.5052, 0.6608]], "relaxed_in": "r²SCAN+rVV10", "before_relaxation": {"source": "a measured one from the Crystallography Open Database", "space_group": "P-1", "cell": {"a": 8.529, "b": 8.746, "c": 9.987, "alpha": 105.14, "beta": 93.19, "gamma": 117.6}, "sites": [["C", "2i", 0.0435, 0.399, 0.063], ["C", "2i", 0.0707, 0.541, 0.8775], ["C", "2i", 0.1127, 0.4381, 0.9441], ["C", "2i", 0.1381, 0.0271, 0.384], ["C", "2i", 0.1402, 0.5844, 0.7539], ["C", "2i", 0.1806, 0.708, 0.5843], ["C", "2i", 0.2414, 0.2802, 0.9791], ["C", "2i", 0.2471, 0.0169, 0.2712], ["C", "2i", 0.2721, 0.6173, 0.5486], ["C", "2i", 0.346, 0.9117, 0.2812], ["C", "2i", 0.3523, 0.188, 0.9626], ["C", "2i", 0.443, 0.1921, 0.8363], ["C", "2i", 0.4508, 0.9085, 0.1637], ["H", "2i", 0.0465, 0.9061, 0.3765], ["H", "2i", 0.0821, 0.0969, 0.3712], ["H", "2i", 0.1666, 0.9599, 0.179], ["H", "2i", 0.1692, 0.7783, 0.533], ["H", "2i", 0.2164, 0.0846, 0.4759], ["H", "2i", 0.2591, 0.7877, 0.2744], ["H", "2i", 0.2751, 0.0616, 0.9556], ["H", "2i", 0.3291, 0.6172, 0.4719], ["H", "2i", 0.3353, 0.1401, 0.2771], ["H", "2i", 0.3525, 0.1337, 0.7492], ["H", "2i", 0.3664, 0.8523, 0.0734], ["H", "2i", 0.4286, 0.9685, 0.3725], ["H", "2i", 0.4453, 0.2445, 0.048], ["H", "2i", 0.4654, 0.9666, 0.8294], ["H", "2i", 0.4761, 0.6827, 0.1578], ["N", "2i", 0.1062, 0.6897, 0.7004], ["N", "2i", 0.225, 0.3688, 0.899], ["S", "2i", 0.124, 0.2713, 0.1178], ["S", "2i", 0.2683, 0.5024, 0.6646]]}}, "measured": ["Measured at 100 K: a = 8.529 Å, b = 8.746 Å, c = 9.987 Å, α = 105.14°, β = 93.19° and γ = 117.60° (Conboy et al., Mater. Horiz., 2016; COD 1543209). The relaxed volume is 3.2% smaller. In the measured cell, the relaxed fractional coordinates put every atom but H within 0.09 Å of its measured place, and every H within 0.24 Å. A measured place of H is often rough, above all where it was found with X-rays, which hardly see H and put it too near the atom that it is bonded to."], "notes_on_the_results": {"notes": ["DFT reaches this structure both by itself and after a learned potential has taken the relaxation's first steps. No distortion of lower symmetry was looked for, except any that an order of spins or orbitals brings, so the crystal may be unstable against one.", "The strongest bonds, judged by their lengths, form separate C₂₆H₃₀N₄S₄ groups, and the shortest contact between those is H–H at 2.24 Å. Between atoms other than H it is C–C at 3.26 Å.", "No moments survive from a start with parallel spins.", "The band gap is direct, at the zone-boundary point k = (0.5, −0.5, 0). The valence bands are as high at a point near k = (−0.22, 0.38, 0.01), to within 0.01 eV. Here k is in the reciprocal axes of the conventional cell."]}, "run_times": {"relaxation_and_ground_state": ["The learned potential PET-MAD, first guess at the structure, which DFT may not use (64 atoms): 60 s on 4 vCPUs (AMD EPYC).", "r²SCAN+rVV10 single point, 2 runs (64 atoms, 18 k-points, spin-polarised): 13 to 15 s each on 16 vCPUs (AMD EPYC).", "r²SCAN+rVV10 relaxation, 4 runs (64 atoms): from 12 s (18 k-points, 2 steps) to 32 s (80 k-points, 2 steps) on 16 vCPUs, summing to 91 s.", "r²SCAN+rVV10 single point with band energies, 3 runs (64 atoms, 18 k-points): from 12 s (bands at 30 k-points) to 24 s (bands at 98 k-points) on 16 vCPUs (AMD EPYC), summing to 50 s.", "Together these used 49 vCPU-minutes."]}}